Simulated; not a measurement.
{"formula": "Y2Zn2Te", "space_group": "R-3m", "property": "plasma frequency and Fermi velocity", "method": {"name": "r²SCAN", "program": "The DFT code and BoltzTraP2 26.3.1", "known_error": "In our tests on 28 metals, its plasma frequencies missed the measured ones by 13% in the median and were mostly too high, most of all in the magnets Fe and FeSn, at 1.7 and 2.6 times the measured."}, "notes": ["BoltzTraP2 interpolated the bands from 213 irreducible k-points. The sums over the Fermi surface are at 300 K, without spin–orbit coupling. The plasma frequency is Drude's, unscreened. All electrons are taken to have one mean free path λ, which isn't calculated. Correlations that make electrons heavier are left out."], "structure": {"cell": {"a": 4.242, "c": 23.32}, "sites": [["Y", "6c", 0, 0, 0.4177], ["Zn", "6c", 0, 0, 0.1698], ["Te", "3a", 0, 0, 0]], "relaxed_in": "r²SCAN", "starting_structure": "a calculated one from the Alexandria database"}, "values": {"plasma_frequency_eV": 3.22, "rms_fermi_velocity_1e5_m_per_s": 3.5, "resistivity_times_mean_free_path_1e-16_ohm_m2": 18.9, "lowest_plasma_frequency_eV": 2.54, "highest_plasma_frequency_eV": 3.52, "resistivity_times_mean_free_path_along_best_axis_1e-16_ohm_m2": 16.1, "resistivity_times_mean_free_path_along_worst_axis_1e-16_ohm_m2": 29.1}, "ground_state": {"method": "r²SCAN", "program": "dft", "energy_above_hull_meV_per_atom": 5, "magnetic_order": "none"}, "notes_on_the_results": {"notes": ["The plasma frequency is 3.52 eV in the ab plane and 2.54 along c, with a root mean square of 3.22. On their own k-mesh, these sums have 0.79 states per eV and atom at the Fermi level.", "The resistivity times λ is 16.1 × 10⁻¹⁶ Ω m² in the ab plane and 29.1 along c, with a harmonic mean of 18.9."]}, "run_times": {"this_property": ["r²SCAN single point with band energies, 3 runs (5 atoms, 400 k-points): from 9 s (bands at 80 k-points) to 15 s (bands at 320 k-points) on 4 vCPUs (AMD EPYC), summing to 38 s.", "BoltzTraP2, band interpolation and Boltzmann transport, 2 runs (5 atoms, 4 bands): 4 s (80 irreducible k-points) and 4 s (213 irreducible k-points) on 4 vCPUs (AMD EPYC).", "Together these used 3.1 vCPU-minutes."]}}